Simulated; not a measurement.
{"formula": "Cu3SnO4", "space_group": "I-42m", "property": "optical response and colour of a metal", "method": {"name": "r²SCAN+U (U = 3 eV on Cu)", "program": "dft", "known_error": "In our tests on 21 metals, its reflectance near 633 nm missed the measured one by 4 percentage points in the median, but by 19 to 28 in copper, TiN and AuAl₂, and in an earlier test by 38 in VN."}, "notes": ["The spectrum is that of independent particles, without local fields or spin–orbit coupling. The free electrons' damping isn't calculated, but taken as 0.1 eV. The transitions between bands are smeared by 0.1 eV, and their lifetimes, which would smooth peaks and dips, are left out.", "A reflectance is a flat surface's at normal incidence, and the colour is that of its mirror reflection in daylight. They and ε are means over polarisations. The film is free-standing and has that mean ε, and the sunlight is AM1.5G. The sphere is far smaller than the wavelength, and a value for a range is a mean over photon energy.", "r²SCAN+U puts the filled d bands of Cu too high, so any transitions from them begin too low, in a true metal by some tenths of an eV. These are the figures of the magnetic order that is given, and can change much with that order. The plasma energy and colour can be far off if the moments are false.", "The remaining notes are on the crystal's structure and ground state.", "r²SCAN+U can choose the wrong magnetic order, or give one to a crystal that really has none."], "caution": "Some of these results are doubtful; see the notes after them.", "structure": {"cell": {"a": 4.77, "c": 8.992}, "sites": [["Cu", "2a", 0, 0, 0], ["Cu", "4d", 0, 0.5, 0.25], ["Sn", "2b", 0, 0, 0.5], ["O", "8i", 0.2522, 0.2522, 0.1164]], "relaxed_in": "r²SCAN+U (U = 3 eV on Cu)", "starting_structure": "a guess, made by putting other elements into a known structure and scaling its cell"}, "values": {"unscreened_plasma_energy_of_free_electrons_eV": null, "polarisation_of_plasmon_and_onset": "none, as they are those of the mean ε", "lowest_plasmon_eV": null, "interband_onset_eV": null, "reflectance_percent": {"450 nm": 12, "550 nm": 12, "633 nm": 12, "650 nm": 13}, "permittivity_at_633_nm": {"ε1": 2.0, "ε2": 2.4}, "interband_ε2": {"0.5 eV": 14, "0.75 eV": 15, "1 eV": 9.6, "1.25 eV": 4.1, "1.5 eV": 3.5, "2 eV": 2.3, "3 eV": 1.6, "5 eV": 2.7}, "colour_CIELAB": {"L*": 41, "a*": 0, "b*": 1, "C*": 1}, "sunlight_absorbed_by_an_opaque_piece_percent": 78, "daylight_through_a_10_nm_film_percent": 79, "width_of_hyperbolic_range_eV": 0.0, "absorption_of_a_small_sphere_in_water_um2_per_um3": {"400 to 700 nm": 13, "700 to 1350 nm": 15}, "mean_interband_ε2_from_800_to_2500_nm": 9.2}, "ground_state": {"method": "r²SCAN+U", "program": "dft", "energy_above_hull_meV_per_atom": 272, "magnetic_order": "ferromagnetic", "kind_of_order_is_decided_in_this_method": false}, "notes_on_the_results": {"notes": ["In this method it is a semimetal, whose few free carriers depend on how the Fermi level is smeared. Their plasma energy comes out about 0.8 eV (0.8 across c and 0.6 along c), which is too rough to count as a value, and the plasmon gets none either.", "Up to 8 eV, the mean ε₂ of the transitions between bands has a local peak of 3.4 at 6.6 eV. It is already over 1 at 0.3 eV, the lowest energy that is looked at, so no onset is given. But it falls under 1 higher up. Counting only energies below 5 eV, it stays there longest from 3.93 eV, and that stretch ends at 4.19 eV.", "Between 0.5 and 5 eV, a small sphere of it in water absorbs with its most prominent peak at 1.25 eV, where its cross-section for each volume is 19 μm² per μm³ and ε is −2.6 + 4.7i for the polarisation that absorbs most. By 5 eV that cross-section has risen further, to 24. The sphere's plasmon needs ε₁ near −3.5 and a small ε₂.", "From 1.16 eV to 1.40 eV, ε₁ is negative for one polarisation and positive for another, and that is the widest of several such stretches. But to count as hyperbolic it has to be larger in size than ε₂ in both, and no such range is 0.05 eV wide. Within that stretch it comes nearest at 1.30 eV, where ε is 1.5 + 3.7i across c and −1.5 + 3.9i along c.", "The remaining notes are on the crystal's structure and ground state.", "The magnetic order is undecided, since the lowest states are too close to rank with confidence.", "The crystal comes out as a metal with its U, which suits insulators: a U favours moments, and an order of charges or orbitals that would open a gap can be missed."]}, "run_times": {"this_property": ["r²SCAN+U single point with independent-particle optics (8 atoms, 1,024 k-points, 33 empty bands, spin-polarised): 37 min on 4 vCPUs (AMD EPYC)."]}}